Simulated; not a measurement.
{"formula": "DyCu2Si2", "space_group": "I4/mmm", "property": "orbital make-up of the electronic states", "method": {"name": "r²SCAN, with Löwdin's projections of the states", "program": "our DFT code", "known_error": "In our tests on 61 crystals, our DFT code and VASP agreed within 0.05 eV on a centre and 1 point on a share nine times in ten, but another choice of orbitals often changes a share by 10 to 60% of itself, and typically moves a centre by 0.1 eV, or by 0.3 for an early metal's d and 0.7 for a metal's p."}, "notes": ["Our DFT code projects the states on free atoms' orbitals, made orthogonal by Löwdin's method, and our own script averages over energy, so counts and shares are approximate.", "A shell's centre is the mean energy of the middle 80% of its filled states, over all its element's atoms, and its marks are the means around their 10% and 90% points. Its count includes its share of the bonds, so a formally empty shell has one too.", "Energies are from the Fermi level, and states are counted down to −12 eV, or −17 for Dy 5d and Si 3p. A shell may have gaps between its marks, so its centre is a mean and needn't be a level. Weight in a distant band can pull a mark far out, and the centre too.", "Densities of states are of both spins, and are converged to about 5%, except beside narrow peaks and in dips. Those at the Fermi level are averaged over about 0.1 eV, so beside a steep edge they take in its tail.", "The rest of the states lies in shells that aren't named, such as most elements' outer s, or in no orbital, as between the atoms. Most metals' empty p shells aren't projected on, so their neighbours' counts and shares take in part of that weight.", "The d shell of Dy is wide enough to take in part of the neighbours' states, so its weight in the filled states and at the Fermi level can be too high.", "The remaining notes are on the crystal's structure and ground state.", "Dy is calculated as trivalent, with its 4f electrons held in the core, so their moment and levels are left out. Its PAW file is pslibrary's, regenerated with an added f projector that was set by agreement with VASP."], "structure": {"cell": {"a": 3.954, "c": 9.9}, "sites": [["Dy", "2a", 0, 0, 0], ["Cu", "4d", 0, 0.5, 0.25], ["Si", "4e", 0, 0, 0.3817]], "relaxed_in": "r²SCAN", "starting_structure": "a calculated one from the Materials Project"}, "values": {"filled_shells": {"Dy 5d": {"electrons_per_atom": 2.4, "centre_eV": -3.05, "lower_mark_eV": -8.4, "upper_mark_eV": -0.6}, "Cu 3d": {"electrons_per_atom": 9.7, "centre_eV": -3.92, "lower_mark_eV": -5.0, "upper_mark_eV": -2.6}, "Si 3p": {"electrons_per_atom": 3.2, "centre_eV": -3.73, "lower_mark_eV": -7.0, "upper_mark_eV": -1.1}}, "states_at_the_fermi_level_per_eV_per_atom": 0.23, "mean_states_per_eV_per_atom_in_ranges_from_the_fermi_level": {"−1.5 to 0 eV": 0.36, "−0.3 to 0 eV": 0.25, "0 to 0.3 eV": 0.19, "0 to 1.5 eV": 0.2}, "shares_at_the_fermi_level_percent": {"Si 3p": 40, "Dy 5d": 33, "Cu 3d": 14, "the rest": 13}, "states_at_the_fermi_level_per_eV_per_atom_of_its_element": {"Dy 5d": 0.38, "Cu 3d": 0.082, "Si 3p": 0.23}}, "ground_state": {"method": "r²SCAN", "program": "our DFT code", "energy_above_hull_meV_per_atom": 0, "magnetic_order_without_4f_moments": "none"}, "notes_on_the_results": {"notes": ["Within 1.5 eV of the Fermi level the density of states, per eV and atom and averaged over about 0.1 eV, is highest (0.64) at the lower end of that range. Within 1.5 eV of the Fermi level it is lowest (0.15) at +0.45 eV."]}, "run_times": {"this_property": ["Our DFT code, r²SCAN single point with density of states (5 atoms, 10×10×10 k-mesh, 18×18×18 k-mesh for the density of states): 30 s on 4 vCPUs (AMD EPYC)."]}}